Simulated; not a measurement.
{"material": "amorphous Ta₂O₅ on 4H-SiC", "family": "amorphous insulators on GaN and silicon carbide", "design": {"channel": "4H-SiC", "host": "Ta", "guest": "Ta", "share": 0.1, "nitrogen": 0}, "what": "one cell of amorphous Ta₂O₅", "formula": "Ta28O70", "method": "Quenched from the melt with the learned potential PET-MAD, which also gave the vibrations, and relaxed with its cell in r²SCAN (our DFT code). The gap with vibrations is from one snapshot, so its difference from the gap at rest is noisy. A gap is at Γ. It passes over one filled level for every 20 anions, and up to as many empty ones that are spread over fewer than ten atoms. The optical permittivity is from r²SCAN in VASP.", "check_against_measurements": {"summary": "Barriers for holes were compared with 18 photoemission values from three groups, mostly of simple oxides on GaN. A change of insulator within one group's values was 0.63 eV off, against 1.03 eV for predicting no change, but among the metal oxides alone it was hardly better than predicting no change. Barriers for electrons failed the same check (1.6 eV off, no better than no change), and oxynitrides, the interface's own dipole and the other properties are unchecked.", "properties": {"barrier for holes": {"bar": "missed, with an error in a change of 0.63 eV, where 0.5 was allowed and predicting no change gives 1.03", "least_change_taken_as_resolved": "0.65 eV"}}, "failed": {"barrier for electrons": "an error in a change of 1.63 eV, against a bar of 0.50 and 1.60 for predicting no change"}}, "caveats": ["The hybrid's gaps of these glasses can miss those of real films by about 2 eV either way. Silica's is 9.9 eV against a measured 8.9 (Afanas'ev and Stesmans, 2000), and MgO's barriers on GaN are 2.3 eV for holes and 0.1 for electrons, against a measured 1.2 and 2.8 (Supardan and colleagues, 2019)."], "caution": "Some of these results are doubtful; see the notes after them.", "quench_ps": 13.8, "partly_crystallised": false, "density_g_cm3": 6.945, "optical_permittivity_zz": 3.896, "gap_ev": {"r2scan": 3.984, "hse06": 5.054, "dielectric_dependent_pbe0": 5.884, "dielectric_dependent_pbe0_with_vibrations": 5.594}, "cations": {"Ta": {"anions_around": 5.464, "median_bond_angstrom": 1.941}}, "largest_force_left_ev_angstrom": 0.064, "structure_from_learned_potential": {"lattice_angstrom": [[11.345, 0.0, 0.0], [0.0, 11.345, 0.0], [0.0, 0.0, 11.345]], "sites_fractional": [["Ta", 0.3417, 0.258, 0.7181], ["Ta", 0.0633, 0.159, 0.6314], ["Ta", 0.9592, 0.3103, 0.1136], ["O", 0.1692, 0.5956, 0.8087], ["Ta", 0.3374, 0.5039, 0.5129], ["O", 0.4059, 0.582, 0.3752], ["O", 0.2772, 0.027, 0.1687], ["Ta", 0.2434, 0.3582, 0.1452], ["O", 0.3362, 0.4935, 0.1246], ["O", 0.3659, 0.9857, 0.9734], ["O", 0.0113, 0.6193, 0.5077], ["O", 0.536, 0.6206, 0.1684], ["O", 0.7867, 0.9753, 0.111], ["Ta", 0.6483, 0.3399, 0.2057], ["O", 0.4163, 0.377, 0.853], ["O", 0.746, 0.5585, 0.5231], ["O", 0.0493, 0.9889, 0.4514], ["O", 0.0622, 0.2636, 0.4976], ["O", 0.9128, 0.1682, 0.0517], ["O", 0.1353, 0.8332, 0.8791], ["O", 0.5626, 0.8387, 0.0657], ["O", 0.6941, 0.2712, 0.5469], ["Ta", 0.1521, 0.998, 0.3189], ["O", 0.372, 0.7152, 0.8296], ["Ta", 0.6813, 0.9113, 0.6787], ["O", 0.3998, 0.8057, 0.2548], ["Ta", 0.9953, 0.8811, 0.7839], ["Ta", 0.8783, 0.9598, 0.4912], ["O", 0.9055, 0.952, 0.9062], ["O", 0.7594, 0.6885, 0.0408], ["O", 0.9249, 0.4541, 0.3941], ["O", 0.7977, 0.4921, 0.8566], ["O", 0.1502, 0.8418, 0.285], ["O", 0.9916, 0.4955, 0.7015], ["O", 0.298, 0.4009, 0.6472], ["Ta", 0.2198, 0.7037, 0.9206], ["Ta", 0.4172, 0.8928, 0.1087], ["O", 0.1445, 0.2562, 0.0511], ["O", 0.2358, 0.1648, 0.628], ["O", 0.2817, 0.1852, 0.8574], ["Ta", 0.9565, 0.9982, 0.0609], ["O", 0.7436, 0.6411, 0.2934], ["O", 0.9835, 0.3971, 0.9636], ["O", 0.048, 0.2651, 0.7534], ["Ta", 0.508, 0.6945, 0.7452], ["Ta", 0.0594, 0.3703, 0.3716], ["Ta", 0.9351, 0.3865, 0.8076], ["Ta", 0.0999, 0.6228, 0.6472], ["O", 0.1156, 0.6451, 0.0404], ["O", 0.8745, 0.7936, 0.4486], ["Ta", 0.3699, 0.64, 0.2266], ["O", 0.4904, 0.2037, 0.6827], ["O", 0.2086, 0.6359, 0.2569], ["O", 0.0433, 0.0458, 0.2093], ["O", 0.9604, 0.6426, 0.2677], ["O", 0.9129, 0.7194, 0.8399], ["Ta", 0.7735, 0.6529, 0.8806], ["Ta", 0.2513, 0.1093, 0.9994], ["O", 0.8101, 0.3759, 0.1485], ["O", 0.6326, 0.2616, 0.8776], ["O", 0.9914, 0.8418, 0.1111], ["O", 0.2036, 0.4519, 0.4299], ["O", 0.6983, 0.9467, 0.524], ["O", 0.6186, 0.4055, 0.7066], ["Ta", 0.0767, 0.716, 0.1883], ["O", 0.6633, 0.4146, 0.3515], ["Ta", 0.6654, 0.2293, 0.7144], ["O", 0.6742, 0.0592, 0.7456], ["O", 0.1073, 0.0351, 0.9843], ["O", 0.0697, 0.0132, 0.7226], ["O", 0.823, 0.2775, 0.751], ["O", 0.5853, 0.5877, 0.8652], ["O", 0.4796, 0.5982, 0.6214], ["O", 0.5823, 0.4028, 0.0612], ["O", 0.8576, 0.8917, 0.67], ["O", 0.9078, 0.1005, 0.5823], ["O", 0.5081, 0.0313, 0.2106], ["Ta", 0.6952, 0.0143, 0.2355], ["Ta", 0.6367, 0.4242, 0.5242], ["Ta", 0.8663, 0.6246, 0.4175], ["O", 0.8134, 0.028, 0.3523], ["O", 0.0682, 0.7789, 0.6662], ["O", 0.2559, 0.2785, 0.2875], ["O", 0.5232, 0.8501, 0.6755], ["O", 0.4995, 0.2668, 0.2737], ["O", 0.6942, 0.182, 0.206], ["O", 0.6544, 0.856, 0.277], ["Ta", 0.5658, 0.4136, 0.8911], ["Ta", 0.6617, 0.7208, 0.1765], ["O", 0.2975, 0.0741, 0.3803], ["Ta", 0.3845, 0.1501, 0.2557], ["O", 0.3569, 0.223, 0.0942], ["O", 0.477, 0.401, 0.4989], ["O", 0.6876, 0.7529, 0.7697], ["O", 0.9888, 0.2552, 0.2711], ["O", 0.0947, 0.4256, 0.1939], ["O", 0.2509, 0.6317, 0.5813], ["O", 0.3261, 0.7506, 0.058]]}, "structure_after_r2scan": {"lattice_angstrom": [[11.276, -0.36, -0.095], [-0.36, 11.534, 0.142], [-0.095, 0.142, 11.386]], "sites_fractional": [["Ta", 0.3429, 0.262, 0.7218], ["Ta", 0.0566, 0.1703, 0.6413], ["Ta", 0.971, 0.2952, 0.1157], ["O", 0.1644, 0.6071, 0.8076], ["Ta", 0.3361, 0.5115, 0.5178], ["O", 0.408, 0.5983, 0.383], ["O", 0.2729, 0.0319, 0.1727], ["Ta", 0.2539, 0.3568, 0.157], ["O", 0.3395, 0.4984, 0.1375], ["O", 0.3637, 0.9996, 0.9792], ["O", 0.0004, 0.6298, 0.5101], ["O", 0.5311, 0.6385, 0.1603], ["O", 0.7879, 0.9567, 0.1177], ["Ta", 0.6641, 0.3315, 0.1977], ["O", 0.431, 0.3717, 0.8461], ["O", 0.7432, 0.5559, 0.5134], ["O", 0.0447, 0.9788, 0.4482], ["O", 0.0528, 0.278, 0.5106], ["O", 0.9159, 0.1552, 0.0546], ["O", 0.1386, 0.838, 0.8788], ["O", 0.5589, 0.8548, 0.0612], ["O", 0.6812, 0.2595, 0.5384], ["Ta", 0.1516, 0.99, 0.32], ["O", 0.377, 0.7121, 0.8485], ["Ta", 0.6818, 0.9098, 0.6794], ["O", 0.3983, 0.8119, 0.2564], ["Ta", 0.9971, 0.8798, 0.7822], ["Ta", 0.877, 0.9557, 0.4891], ["O", 0.9033, 0.935, 0.9064], ["O", 0.7555, 0.698, 0.0295], ["O", 0.9236, 0.4579, 0.3931], ["O", 0.7886, 0.483, 0.8654], ["O", 0.1507, 0.837, 0.2877], ["O", 0.9845, 0.5, 0.7042], ["O", 0.303, 0.4015, 0.6466], ["Ta", 0.2159, 0.71, 0.9238], ["Ta", 0.4175, 0.9032, 0.1093], ["O", 0.1465, 0.2521, 0.0637], ["O", 0.2274, 0.1722, 0.6322], ["O", 0.2768, 0.1937, 0.8617], ["Ta", 0.9547, 0.9877, 0.0591], ["O", 0.7422, 0.652, 0.2806], ["O", 0.984, 0.3879, 0.9658], ["O", 0.0447, 0.2734, 0.7619], ["Ta", 0.5041, 0.6934, 0.7542], ["Ta", 0.0516, 0.3743, 0.3753], ["Ta", 0.9307, 0.387, 0.8103], ["Ta", 0.0928, 0.6336, 0.6488], ["O", 0.108, 0.6429, 0.0374], ["O", 0.8656, 0.7926, 0.4424], ["Ta", 0.3713, 0.6496, 0.2331], ["O", 0.483, 0.1993, 0.6834], ["O", 0.2075, 0.634, 0.2558], ["O", 0.0403, 0.0347, 0.2112], ["O", 0.9595, 0.6399, 0.2642], ["O", 0.9139, 0.712, 0.8279], ["Ta", 0.7714, 0.6478, 0.8777], ["Ta", 0.2512, 0.1156, 0.0053], ["O", 0.8257, 0.3661, 0.1476], ["O", 0.6361, 0.256, 0.8701], ["O", 0.9991, 0.8373, 0.1073], ["O", 0.2045, 0.4529, 0.4275], ["O", 0.6952, 0.9384, 0.5237], ["O", 0.6258, 0.4009, 0.6923], ["Ta", 0.0799, 0.713, 0.185], ["O", 0.6754, 0.4097, 0.3408], ["Ta", 0.6605, 0.2235, 0.7051], ["O", 0.677, 0.0585, 0.7371], ["O", 0.1053, 0.0373, 0.9852], ["O", 0.0626, 0.022, 0.7302], ["O", 0.8209, 0.2792, 0.7409], ["O", 0.5893, 0.5808, 0.8584], ["O", 0.4611, 0.6031, 0.6318], ["O", 0.5972, 0.3987, 0.0562], ["O", 0.8588, 0.8897, 0.6659], ["O", 0.9102, 0.0964, 0.5767], ["O", 0.5057, 0.0301, 0.2121], ["Ta", 0.6949, 0.0123, 0.2326], ["Ta", 0.6396, 0.4152, 0.5116], ["Ta", 0.862, 0.6287, 0.4098], ["O", 0.8098, 0.0297, 0.3523], ["O", 0.0736, 0.7901, 0.6636], ["O", 0.2782, 0.2785, 0.2977], ["O", 0.5209, 0.8469, 0.6821], ["O", 0.5196, 0.2526, 0.2788], ["O", 0.6986, 0.1734, 0.1864], ["O", 0.6447, 0.8561, 0.2778], ["Ta", 0.5856, 0.4061, 0.8844], ["Ta", 0.6634, 0.7366, 0.1677], ["O", 0.3006, 0.0675, 0.3845], ["Ta", 0.3887, 0.1488, 0.2614], ["O", 0.3614, 0.229, 0.101], ["O", 0.4782, 0.4167, 0.4917], ["O", 0.6872, 0.7536, 0.7723], ["O", 0.9871, 0.2494, 0.28], ["O", 0.1038, 0.4163, 0.1997], ["O", 0.2389, 0.6283, 0.5771], ["O", 0.3148, 0.763, 0.0637]]}, "notes_on_the_results": {"known_limit": "Against 12 measured cases on GaN and SiC, ten of this method's conduction edges were within about 0.8 eV, as often high as low. MgO's was about 3 eV too low, and that of an oxide of Al and Ti 1.5 eV too high. So a change in the barrier for electrons between insulators was no better than predicting none. "}, "run_times": ["r²SCAN and HSE06 on the channel's crystal in our DFT code (8 atoms): 8 s on 16 vCPUs (Intel Xeon).", "melt, quench and vibrations of the glass with PET-MAD, 6 runs (98 atoms): 900 to 1,981 s each on 4 vCPUs (AMD EPYC, Intel Xeon).", "r²SCAN relaxation of the glass in our DFT code, 6 runs (98 atoms): 135 to 507 s each on 16 vCPUs (AMD EPYC, Intel Xeon).", "levels of the glass in our DFT code, once with HSE06 and twice with dielectric-dependent PBE0, 6 runs (98 atoms): 205 to 414 s each on 16 vCPUs (AMD EPYC).", "melt and quench of the insulator on the channel with PET-MAD, 10 runs (271 atoms): 639 to 1,954 s each on 16 vCPUs (AMD EPYC, Intel Xeon).", "r²SCAN relaxation of the stack in our DFT code, 10 runs (367 atoms): 179 to 504 s each on 16 vCPUs (AMD EPYC, Intel Xeon)."]}